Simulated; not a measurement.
{"formula": "InGaTeO6", "space_group": "P-31c", "property": "Seebeck coefficient against doping and temperature", "of": {"carriers": "holes"}, "method": {"name": "Boltzmann equation at a constant relaxation time, on HSE06's bands with spin–orbit coupling, as our own script fitted them to its levels and r²SCAN's", "program": "The DFT code and BoltzTraP2 26.3.1", "known_error": "In our only tests with gaps over 1 eV in r²SCAN, on three oxides and TiCoSb, whose gaps reach 2.2 eV, it fell short of all 14 measured coefficients, typically by a third."}, "notes": ["BoltzTraP2 interpolated the bands from 122 k-points that symmetry leaves distinct, and misses further points near the edges by about 5 meV.", "Each mass is that of one parabolic band with as many holes and the same conductivity or Seebeck coefficient.", "The values without an axis are for grains of all orientations side by side.", "While one sign of carrier conducts, the coefficient depends on how the relaxation time changes with energy, and not on its length. The second set of values has scattering in proportion to the density of states, which in doped crystals missed measurements by more, nearly always falling short, and sometimes had the wrong sign.", "Doping only moves the Fermi level in the static crystal's bands, which is crude at 10²¹ per cm³. Phonon drag and polarons are left out, and whether the crystal can be so doped or so heated isn't calculated.", "The remaining notes are on the crystal's structure and ground state.", "The gap of an oxide of Zn, Cd, In or tetravalent Sn in r²SCAN is often half the real one."], "caution": "Some of these results are doubtful; see the notes after them.", "values": {"net_doping_per_cm3": [1e+18, 1e+19, 1e+20, 1e+21], "seebeck_coefficient_microvolt_per_K": {"300 K": [844, 646, 448, 252], "600 K": [904, 705, 507, 308], "900 K": [927, 729, 530, 331]}, "seebeck_coefficient_with_scattering_by_density_of_states_microvolt_per_K": {"300 K": [820, 622, 425, 238], "600 K": [909, 711, 513, 316], "900 K": [938, 740, 541, 343]}, "seebeck_coefficient_by_axis_microvolt_per_K": {"a": {"300 K": [826, 628, 430, 234], "600 K": [891, 693, 494, 297], "900 K": [926, 727, 529, 331]}, "c": {"300 K": [857, 659, 461, 264], "600 K": [910, 712, 513, 314], "900 K": [928, 729, 531, 331]}}, "conductivity_over_relaxation_time_1e18_per_ohm_m_s": {"300 K": [0.0037, 0.037, 0.37, 3.6], "600 K": [0.0033, 0.033, 0.33, 3.3], "900 K": [0.0031, 0.031, 0.31, 3.1]}, "conductivity_over_relaxation_time_by_axis_1e18_per_ohm_m_s": {"a": {"300 K": [0.0022, 0.022, 0.22, 2.1], "600 K": [0.0017, 0.017, 0.17, 1.7], "900 K": [0.0016, 0.016, 0.16, 1.5]}, "c": {"300 K": [0.0066, 0.066, 0.66, 6.5], "600 K": [0.0065, 0.065, 0.65, 6.5], "900 K": [0.0061, 0.061, 0.61, 6.1]}}, "fermi_level_below_the_valence_band_top_eV": {"300 K": [-0.2, -0.14, -0.08, -0.01], "600 K": [-0.44, -0.32, -0.2, -0.08], "900 K": [-0.69, -0.51, -0.33, -0.15]}, "conductivity_mass_in_electron_masses": {"300 K": [7.6, 7.6, 7.6, 7.9], "600 K": [8.5, 8.5, 8.5, 8.6], "900 K": [9.2, 9.2, 9.2, 9.2]}, "seebeck_mass_in_electron_masses": {"300 K": [15, 15, 15, 15], "600 K": [12, 12, 12, 12], "900 K": [9.6, 9.6, 9.6, 9.4]}, "highest_power_factor_over_relaxation_time_1e10_W_per_m_K2_s": {"300 K": 23, "600 K": 31, "900 K": 34}, "doping_at_that_power_factor_per_cm3": {"300 K": 1e+21, "600 K": 1e+21, "900 K": 1e+21}, "seebeck_coefficient_at_that_power_factor_microvolt_per_K": {"300 K": 252, "600 K": 308, "900 K": 331}, "gap_of_these_bands_eV": 3.41}, "structure": {"cell": {"a": 5.081, "c": 9.195}, "sites": [["In", "2b", 0, 0, 0], ["Ga", "2c", "1/3", "2/3", 0.25], ["Te", "2d", "2/3", "1/3", 0.25], ["O", "12i", 0.0073, 0.36, 0.6351]], "relaxed_in": "r²SCAN", "starting_structure": "a calculated one from the Alexandria database"}, "ground_state": {"method": "r²SCAN", "program": "dft", "energy_above_hull_meV_per_atom": 14, "magnetic_order": "none"}, "notes_on_the_results": {"notes": ["The holes are so heavy that they may hop rather than move in bands, which the calculation assumes.", "The bands are r²SCAN's, corrected by a fit to HSE06's own levels at 50 k-points. Near the edges the fit misses a point that is left out of it by about 8 meV, on average.", "The bands have a gap of 3.41 eV, against a gap of 2.29 eV in r²SCAN with spin–orbit coupling.", "Within 0.3 eV of their top, the valence bands have maxima at M (3 valleys), at a point near k = (0.67, −0.33, 0.35) (2 valleys, 0.09 eV lower), at A (one valley, 0.27 eV lower), at Γ (one valley, shared by 2 bands, 0.27 eV lower) and further off at other points. Here k is in the reciprocal axes of the conventional cell. Near the valence band's top the fit misses one of HSE06's own levels by 32 meV, so a valley there may be only the fit's, and the holes' masses and coefficients may be well off. Valleys with a barrier of under 15 meV between them count as one.", "The highest power factor is sought among the dopings of 10¹⁷ to 10²¹ per cm³ that give the coefficient the carriers' own sign, and leave the Fermi level within 0.5 eV of the gap. At 300, 600 and 900 K it is still rising at one of those limits."]}, "run_times": {"this_property": ["r²SCAN+SOC single point with band energies, 6 runs (18 atoms, 48 k-points): from 6 s (bands at 8 k-points) to 29 s (bands at 35 k-points) on 16 vCPUs, summing to 1.7 min.", "Gaussian-process model of a hybrid's correction to the bands, 4 runs: 2 to 3 s each on 4 vCPUs (AMD EPYC), summing to 9 s.", "HSE06+SOC single point with band energies, 6 runs (18 atoms, 32 k-points, light settings): from 55 s (bands at 6 k-points) to 2.7 min (bands at 9 k-points) on 32 vCPUs, summing to 9.2 min.", "BoltzTraP2, band interpolation and Boltzmann transport (18 atoms, 16 bands, 122 irreducible k-points): 8 s on 4 vCPUs (AMD EPYC).", "BoltzTraP2, band interpolation and search for valleys (18 atoms, 16 bands, 122 irreducible k-points): 3 s on 4 vCPUs (AMD EPYC).", "Together these used 5.4 vCPU-hours."]}}